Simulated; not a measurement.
{"material": "amorphous Hf₃₈La₃₃Si₂₉ oxide", "nominal_atomic_percent": {"Hf": 13.4, "La": 11.64, "O": 64.73, "Si": 10.23}, "how_its_cells_were_made": "The learned potential PET-MAD-S 1.6 cooled 6 melts of about 101 atoms (starting temperature 4500 K) at 98 to 99 K/ps, with its pressure corrected to DFT's, to 45% of their starting temperature, and then to 300 K in a few ps. VASP, in r²SCAN+rVV10 without spin, then relaxed each glass's atoms and volume at 0 K. Springs kept the hot anions from pairing. So fast a quench leaves more disorder than a real glass has, and the composition may really crystallise or unmix.", "cell": "Number 2 of 6. One cell's values scatter about the glass's.", "atoms_in_the_cell": {"Hf": 14, "La": 12, "O": 66, "Si": 10}, "structure": {"method": "A learned potential's quench, last relaxed in r²SCAN+rVV10 by our DFT code.", "cubic_cell_side_angstrom": 11.254, "positions_angstrom": {"Hf": [[4.58, 0.86, 0.5], [2.04, 5.41, 3.36], [0.55, 0.71, 2.75], [9.87, 3.3, 2.46], [9.31, 0.12, 4.79], [8.36, 8.2, 2.78], [2.16, 10.97, 9.37], [0.17, 8.84, 3.76], [8.57, 7.29, 9.65], [8.34, 0.22, 1.23], [6.96, 4.99, 7.19], [2.69, 4.3, 11.16], [3.04, 8.74, 2.22], [10.88, 9.7, 0.13]], "La": [[4.82, 7.26, 5.0], [8.86, 3.49, 10.37], [5.69, 9.16, 9.59], [5.64, 6.51, 1.16], [2.54, 10.89, 5.25], [5.84, 10.68, 3.36], [10.65, 3.69, 5.75], [0.75, 8.49, 7.59], [4.76, 1.54, 7.86], [8.31, 8.22, 6.19], [11.15, 6.34, 0.5], [9.32, 11.02, 8.6]], "O": [[9.25, 6.77, 4.35], [6.47, 0.46, 0.53], [3.97, 6.86, 2.81], [0.3, 6.03, 6.64], [5.0, 11.19, 5.74], [3.22, 2.55, 0.99], [8.02, 1.8, 8.74], [7.51, 6.17, 2.62], [8.07, 0.44, 3.31], [8.65, 2.25, 1.25], [9.58, 5.59, 9.99], [3.9, 9.26, 4.0], [10.08, 9.6, 6.87], [7.47, 9.62, 1.81], [4.12, 10.42, 1.55], [1.79, 5.05, 1.39], [2.64, 5.76, 5.29], [1.27, 8.69, 5.37], [2.2, 10.47, 7.45], [6.16, 10.97, 8.05], [1.49, 10.03, 2.71], [2.24, 6.31, 10.45], [1.77, 3.95, 7.12], [10.4, 1.81, 3.86], [7.95, 8.99, 8.67], [10.42, 1.72, 10.2], [0.19, 2.31, 1.42], [10.39, 10.98, 1.7], [7.13, 7.51, 10.96], [9.4, 9.32, 4.13], [4.86, 4.59, 0.19], [2.7, 8.84, 9.39], [8.75, 4.13, 4.0], [2.34, 1.47, 3.32], [7.03, 5.69, 5.26], [3.97, 4.46, 9.11], [4.09, 11.15, 10.0], [4.81, 7.0, 9.35], [0.25, 10.23, 9.46], [7.54, 10.5, 5.81], [3.46, 3.93, 3.28], [0.35, 4.41, 3.69], [3.97, 8.06, 0.38], [8.91, 1.51, 6.26], [5.14, 2.37, 10.15], [8.77, 3.89, 7.31], [9.08, 10.48, 10.86], [8.02, 6.5, 7.82], [2.66, 6.41, 7.77], [3.07, 1.84, 6.26], [0.07, 10.9, 4.47], [4.86, 1.6, 2.59], [6.52, 2.9, 6.84], [2.32, 1.69, 8.67], [1.38, 0.58, 11.21], [9.76, 4.73, 1.18], [0.4, 1.82, 6.71], [5.05, 5.67, 7.08], [10.32, 8.08, 10.26], [1.37, 7.35, 2.93], [1.5, 8.57, 0.41], [1.15, 3.33, 10.49], [10.21, 8.26, 1.77], [5.75, 8.75, 6.75], [6.73, 8.36, 4.07], [6.65, 4.48, 9.33]], "Si": [[8.03, 2.41, 7.26], [3.48, 2.45, 2.66], [4.12, 5.98, 8.37], [1.82, 5.53, 6.66], [8.14, 5.62, 4.04], [6.11, 10.33, 6.56], [1.84, 2.29, 7.21], [0.49, 1.96, 11.08], [5.3, 3.95, 10.02], [2.65, 7.88, 10.67]]}}, "density": {"method": "The volume that VASP's r²SCAN+rVV10 gave after the learned potential's quench.", "known_error": "It was 4% from the measured density (root mean square) in 45 oxide glasses and dense films.", "g_per_cm3": 6.41}, "thermal_conductivity": {"method": "Calculated by the harmonic theory of Allen and Feldman, in r²SCAN+rVV10 without spin, by our plane-wave PAW DFT code. That relaxed the cell's atoms again at its volume, to 0.003 eV/Å, and found its force constants by perturbation theory, at 500 eV and Γ. They were interpolated to 4×4×4 wavevectors, with the long-ranged forces of the Born charges. A mode's diffusivity sums its couplings to the others by the heat flux, and we gave that sum's delta function a Gaussian's standard deviation of 1.1 meV, which is four spacings of the lower half of the modes. The modes have Bose–Einstein statistics, and the structure is frozen at every temperature. Anharmonicity, the long free paths of sound waves, any electrons' heat and a film's interfaces are left out.", "known_error": "It usually reads low, and it failed its check on films. For about 55 bulk oxide glasses at room temperature, it gave a median 0.8 of the measured value, and 0.65 to 1.1 for eight in ten. About a quarter of those were measured as diffusivities, which we multiplied by our own heat capacities. For 19 oxide and nitride films the median was 0.8 too, but that range was 0.5 to 1.6, and it predicted the changes between one laboratory's films no better than assuming none. In–Zn and In–Ga–Zn oxides read 0.45 to 0.75, and no oxide of Hf or Zr could be checked. Other temperatures are nearly unchecked, and the cold values can be much lower still, as Si₃N₄'s was at 100 K.", "at_300_k_w_per_m_k": 0.647, "along_x_y_and_z_at_300_k_w_per_m_k": [0.618, 0.676, 0.648], "by_temperature_w_per_m_k": {"100 K": 0.348, "150 K": 0.466, "200 K": 0.548, "250 K": 0.606, "300 K": 0.647, "400 K": 0.699, "500 K": 0.729, "600 K": 0.747}}, "dielectric_response": {"method": "Perturbation theory in r²SCAN+rVV10 by our DFT code, on a shifted 2×2×2 mesh, with the ions' part from the harmonic modes at Γ. One soft mode can dominate that part in a cell.", "known_error": "These weren't themselves checked against measurements. In 356 oxide cells both constants were a median 2% above those of a method in VASP, whose static constant erred by about 25% against measured oxides. That one was 1.6 to 1.8 times too high for five of nine films with much La or Zr, and only 0.4 to 0.6 of the four highest measured constants, those of Nb₂O₅, SrTa₂O₆, LaLuO₃ and a bismuth borate.", "electronic_dielectric_constant": 3.66, "static_dielectric_constant": 18.0, "mean_born_charges_e": {"Hf": 4.81, "La": 4.09, "O": -2.26, "Si": 3.28}}, "run_times": ["r²SCAN+rVV10 relaxation, perturbation theory with a field and Allen–Feldman sums in our DFT code (102 atoms): 575 s on 16 vCPUs (AMD EPYC)."]}